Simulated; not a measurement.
{"step": "Co(CO)4* → Co(CO)3* + CO*", "face": "CoSi(100)", "about": "Part of a network of reactions for the thermal atomic layer deposition of CoSi on itself. The slab was cut from the crystal at rev-vdW-DF2's lattice (a = 4.419 Å), and is 7.5 Å thick, with its lowest 50% of atoms held and Co and Si outermost. In rev-vdW-DF2 it had the lowest surface energy, by only 1 to 3%, of 29 endings of 6 low-index faces that aren't polar, each in its smallest cell, at chemical potentials midway between those of the film's equilibria with its two neighbouring solids. In rev-vdW-DF2's tests of this slab with Cl, CO and an adatom, a finer k-mesh than the energies' moved an energy of adsorption by up to 0.008 eV (0.5%), a wider cell (where the site was the same) by 0.005 eV (0.3%), and more held layers by 0.01 eV (0.7%), where the percentages are of those energies' mean size. The clean slab has no moment in rev-vdW-DF2, but r²SCAN+rVV10 has a magnetic state that is 20 meV an atom lower, which isn't used.", "method": "Plane-wave PAW DFT in our DFT code. rev-vdW-DF2 made the structures and vibrations, from starts that learned potentials proposed, and r²SCAN+rVV10, optB88-vdW and RPBE are single points on those structures. optB88-vdW is close kin to rev-vdW-DF2, so their agreement shows little, and RPBE has no dispersion, so it binds large fragments too weakly. A star marks what is adsorbed. Each fragment is alone in its cell on a clean face, where a film that grows is crowded and rough. Energies are electronic, with no zero-point energy unless they say so. The slab is Co48Si48, with its lowest 48 atoms held, in a cell of 1.17 nm² by 25 Å, with a dipole correction. Its k-mesh is 2×2 shifted for structures and 3×3 for energies, which are extrapolated from a Gaussian smearing of 0.2 eV. Each energy had a search for lower electronic states. rev-vdW-DF2's also tested for a magnet, and the other methods have spin only where it found one. Wavenumbers are with the slab held still, so by the reduced mass the stretch of a bond to one of its atoms is too low, by up to about half where that atom is much the lighter. Reactants and products are each at their lowest found, and apart, from runs that aren't among those timed here. For a metal complex that any cycle doses, a whole silane, H2, O2, O3 and N2O, that is only among the forms in which it lands from the gas. Free molecules and solids were relaxed in rev-vdW-DF2 too, in cells and meshes of their own, and each method has one cutoff for them and the slab. Atoms count as bonded within 1.22 times the sum of their covalent radii plus 0.1 Å, and hollows of different stacking aren't told apart.", "search": "The learned potential PET-MAD began 18 scans and 40 guesses with the bonds half made, and refined the lowest, which it also tried at 24 other places. Another learned potential climbed from 32 copies of the lowest tops. DFT tried 3 of the lowest paths, and a lower one may exist. Moves between sites and conformers are taken to be faster than the step. One calculator jumped between all these structures, which is the likely cause of any warning on its trajectory's energy.", "known_errors": ["Against 15 barriers of small molecules on Ru, Rh, Ir and NiAl, derived from measurements (three are those of functionals that match molecular beams, one of them RPBE), the mean absolute error was 0.41 eV (46% of the mean size) in rev-vdW-DF2, 0.50 (55%) in r²SCAN+rVV10, 0.35 (39%) in optB88-vdW and 0.16 (18%) in RPBE. On average rev-vdW-DF2 put the 7 from the gas 0.56 eV (77%) too low, the 5 splittings on the surface 0.29 eV (31%) too low and the 3 recombinations 0.28 eV (22%) too high. In rev-vdW-DF2, 29 differences between them of over 0.2 eV (0.87 on average) were 58% off, and 86% had the right sign. So rev-vdW-DF2 missed our pass mark (0.2 eV and 25%, with differences under 50% off and 85% right in sign). RPBE met it. Trends between faces are barely tested. No measured case had a halogen, a precursor or a large ligand, or was on Mo or a silicide.", "In all 26 whole reactions that were checked against tabulated enthalpies (of metal halides, carbonyls and RuO₄), all four methods put the way from the gaseous precursor to the film too far uphill, by a mean 1.6 to 1.9 eV a molecule (47% to 57% of the mean size). Their spread doesn't show this error, and how it's shared among the steps is unknown.", "A random 162 steps were searched again on PET-MAD alone, about three times as hard and from another seed. In rev-vdW-DF2 its top was over 0.1 eV lower (about 14% of a typical barrier) in 24, and that much higher in 11. Only 10 of the lower ones were converged saddles that lead to the products, and those were at most 0.5 eV lower.", "As a test of the program alone, VASP made r²SCAN+rVV10 single points on the same structures for 1099 steps of smaller fragments without spin. Its barriers differed from our DFT code's by a mean 0.004 eV (0.6% of their mean size), and by at most 0.03."], "outcome": "In DFT a rough band between a minimum of the reactants and one of the products showed no saddle above both, so the top is the highest minimum on it.", "top_above_the_free_molecule_eV": {"rev-vdW-DF2": -2.81, "r²SCAN+rVV10": -3.01, "optB88-vdW": -2.76, "RPBE": -1.41, "range": "1.60 eV, 64% of their mean size (0.25 eV without RPBE)", "signs": "agree"}, "rates": {"about": "By transition-state theory, at kT/h over the highest in free energy of the top and the two sides, with no tunnelling, diffusion or count of equivalent paths. Where two fragments meet, a constant is per site, and is to be multiplied by both coverages. The adsorbate's atoms vibrate harmonically on a rigid slab, with imaginary modes and those under 50 cm⁻¹ raised to that, which understates the entropy of what is loosely bound.", "°C": [200, 300, 400], "backward": {"rev-vdW-DF2_zero_point_change_to_the_top_eV": 0.0, "rev-vdW-DF2_prefactor_over_the_top_at_300_°C_per_s": "1.1e+13", "log10_rate_constant_per_s": {"rev-vdW-DF2": [-4.3, -1.2, 1.0], "r²SCAN+rVV10": [-4.6, -1.5, 0.8], "optB88-vdW": [-4.0, -1.0, 1.2], "RPBE": [-4.5, -1.4, 0.8], "range": [0.6, 0.5, 0.4], "range_without_RPBE": [0.6, 0.5, 0.4]}}}, "in_rev-vdW-DF2": {"apart": {"Co(CO)3*": "Co to 3 Co and 1 Si; C to 1 Co (×2)", "CO*": "C to 1 Co"}, "along_the_path": {"before": {"eV_against_the_top_on_the_structures_mesh": 0.0, "parting_Co1–C4_Å": 2.03, "bonded": "Co to 1 Co and 1 Si; C to 1 Co; C to 1 Co and 1 Si; O to 1 Co"}, "top": {"eV_against_the_top_on_the_structures_mesh": 0.0, "parting_Co1–C4_Å": 2.03, "bonded": "Co to 1 Co and 1 Si; C to 1 Co; C to 1 Co and 1 Si; O to 1 Co"}, "after": {"eV_against_the_top_on_the_structures_mesh": -1.15, "parting_Co1–C4_Å": 2.85, "bonded": "Co to 2 Co and 1 Si; C to 1 Co (×2)"}}, "at_the_top": {"bonds_to_the_slab_Å": {"Co1–Si(s)": [2.33], "Co1–Co(s)": [2.61], "C4–Co(s)": [1.86], "C8–Co(s)": [2.24], "C8–Si(s)": [2.26], "O9–Co(s)": [2.07]}, "own_bonds_Å": {"Co1–C2": 1.78, "C2–O3": 1.15, "Co1–C4": 2.03, "C4–O5": 1.18, "Co1–C6": 1.78, "C6–O7": 1.15, "Co1–C8": 1.78, "C8–O9": 1.2}, "bader_charge_e": -0.76, "bader_charges_e": {"Co1": 0.47, "C2": 0.98, "O3": -1.1, "C4": 0.74, "O5": -1.11, "C6": 0.92, "O7": -1.13, "C8": 0.59, "O9": -1.11}, "work_function_eV": {"clean": 4.79, "with_it": 5.31}, "d_band_centre_of_the_bonded_atoms_when_clean_eV": -1.05, "largest_move_of_a_slab_atom_Å": 0.17, "wavenumbers_cm-1": "18 45 54 62 75 82 100 123 148 215 245 321 331 366 385 420 447 455 466 486 527 538 555 1683 1812 1983 2040", "structure_Å": "Co1 0.00 0.00 2.20; C2 0.66 0.63 3.72; O3 1.10 0.99 4.72; C4 -0.72 1.87 1.88; O5 -0.91 2.79 2.60; C6 -1.49 -0.85 2.69; O7 -2.43 -1.43 3.02; C8 1.45 -0.99 1.88; O9 2.48 -1.58 2.08; Si(s) 0.15 -0.85 0.04; Co(s) -0.78 1.35 0.10; Co(s) 2.35 -1.86 0.02"}}, "notes": ["Co(CO)4* has no energy, as it relaxed to Co(CO)2* + 2 CO*."], "doubts": ["Some of these results are doubtful; see the notes after them."], "notes_on_the_results": {"doubts": ["On PET-MAD the molecule broke as it landed in 28 of 112 tries, so it probably also has a faster way to split than this one."]}, "run_times": ["a search for a fragment's poses with the learned potential PET-MAD (105 atoms): 2,610 s on 16 vCPUs (AMD EPYC).", "a search for a step's saddles with the learned potential PET-MAD (105 atoms): 3,470 s on 16 vCPUs (AMD EPYC).", "rev-vdW-DF2 search for a saddle and its ends in our DFT code, with the learned potential PET-MAD choosing the steps, 2 runs (105 atoms): 263 to 3,894 s each on 16 vCPUs (AMD EPYC).", "rev-vdW-DF2 relaxation of a slab in our DFT code (96 atoms): 26 s on 16 vCPUs (AMD EPYC).", "rev-vdW-DF2 single point on a slab in our DFT code, with a search for lower electronic states, 3 runs (96 to 105 atoms): 18 to 547 s each on 16 vCPUs (AMD EPYC).", "r²SCAN+rVV10 single point on a slab in our DFT code, with a search for lower electronic states, 2 runs (96 to 105 atoms): 173 to 197 s each on 16 vCPUs (AMD EPYC).", "optB88-vdW single point on a slab in our DFT code, with a search for lower electronic states, 2 runs (96 to 105 atoms): 42 to 70 s each on 16 vCPUs (AMD EPYC).", "RPBE single point on a slab in our DFT code, with a search for lower electronic states, 2 runs (96 to 105 atoms): 36 to 65 s each on 16 vCPUs (AMD EPYC).", "searches for saddles and their ends with a learned potential, and not DFT (105 atoms): 44 s on one shared H100.", "rev-vdW-DF2 force constants of an adsorbate by finite differences in our DFT code, 2 runs (105 atoms): 555 to 558 s each on 16 vCPUs (AMD EPYC)."]}